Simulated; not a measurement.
{"formula": "InGaBr4", "space_group": "P2/c", "property": "surface energy and band edges", "of": {"face": "(0 1 0)", "termination": "2 Br, with In at 0.35 Å beneath it as cut"}, "method": {"name": "r²SCAN+rVV10 on a slab, with HSE06 for the band edges that are marked so", "program": "dft", "known_error": "In our tests on ten faces, ionisation energies were on average 0.4 eV off in HSE06 and 0.8 in r²SCAN, and up to 1.1 and 1.7 too low (MgO), and seven faces' affinities 0.3 and 0.4 eV off on average, and up to 0.9 and 1.2; the surface energy is untested."}, "notes": ["The cut breaks 7.4 In–Br (3.31 to 3.36 Å) bonds per nm², for the two new faces together.", "The slab is bare and stoichiometric. A learned potential (PET-OMat) chose its cut and starting positions, from which r²SCAN+rVV10 relaxed it, with its middle held. A reconstruction may have been missed.", "The remaining notes are on the crystal's structure and ground state.", "The gap of a halide in r²SCAN+rVV10 is typically 25 to 35% too narrow, by our tests."], "caution": "Some of these results are doubtful; see the notes after them.", "structure": {"cell": {"a": 8.679, "b": 7.332, "c": 13.027, "beta": 106.3}, "sites": [["In", "2e", 0, 0.0888, 0.25], ["In", "2f", 0.5, 0.6211, 0.25], ["Ga", "4g", 0.2843, 0.2127, 0.047], ["Br", "4g", 0.1531, 0.4267, 0.1264], ["Br", "4g", 0.1993, 0.2622, 0.8612], ["Br", "4g", 0.21, 0.0798, 0.5858], ["Br", "4g", 0.4394, 0.2598, 0.3921]], "relaxed_in": "r²SCAN+rVV10", "starting_structure": "a calculated one from the Materials Project", "slab": {"atoms": 72, "thickness_A": 22.0, "surface_cell": {"a": 8.68, "b": 13.03, "gamma": 106.3}}}, "values": {"surface_energy_J_per_m2": 0.16, "ionisation_energy_eV": 6.77, "electron_affinity_eV": 3.82, "ionisation_energy_hse06_eV": 7.05, "electron_affinity_hse06_eV": 3.51, "gap_at_face_eV": 2.95, "tensile_surface_stress_averaged_over_directions_N_per_m": -0.1, "outer_atoms_move_out_from_slab_middle_A": {"Br": -0.03}}, "ground_state": {"method": "r²SCAN+rVV10", "program": "dft", "energy_above_hull_meV_per_atom": 0, "magnetic_order": "none"}, "notes_on_the_results": {"notes": ["Relaxing moves In atoms by up to 1.4 Å, so the values are of a face that has rearranged, and may no longer end as it was cut.", "The surface stress isn't converged with thickness: a thinner slab gives 0.1 N/m.", "Another cut of this face gives 0.14 J/m²."]}, "run_times": {"this_property": ["The learned potential PET-OMat, first guess at the structure, which DFT may not use (24 atoms): 15 s on 4 vCPUs (AMD EPYC).", "The learned potential PET-OMat, screening and relaxations of candidate slabs, 3 runs (at most 128 atoms): from 1.8 min (1 face) to 10 min (15 faces) on 16 vCPUs, summing to 16 min.", "r²SCAN+rVV10 relaxation in a fixed cell (48 atoms, 6 k-points, cell with vacuum, 7 steps): 43 s on 16 vCPUs (AMD EPYC).", "r²SCAN+rVV10 single point, 4 runs: from 15 s (24 atoms, 18 k-points) to 1.8 min (24 atoms, 24 k-points) on 4 vCPUs, summing to 3.1 min.", "r²SCAN+rVV10 relaxation in a fixed cell, 5 runs (cell with vacuum): from 40 s (72 atoms, 4 k-points, 4 steps) to 81 s (72 atoms, 4 k-points, 11 steps) on 16 vCPUs (AMD EPYC), summing to 4.2 min.", "r²SCAN+rVV10 single point, 7 runs (cell with vacuum): from 12 s (48 atoms, 2 k-points) to 30 s (72 atoms, 6 k-points) on 16 vCPUs (AMD EPYC), summing to 2.3 min.", "r²SCAN+rVV10 single point with band energies, 2 runs (72 atoms, 6 k-points, bands at 17 k-points, cell with vacuum): 61 to 92 s each on 16 vCPUs (AMD EPYC).", "HSE06 single point with band energies (24 atoms, 12 k-points, bands at 2 k-points): 26 s on 32 vCPUs (AMD EPYC).", "r²SCAN+rVV10 single point with band energies (24 atoms, 12 k-points, bands at 1 k-point): 11 s on 4 vCPUs (AMD EPYC 9R45).", "HSE06 single point, 2 runs (48 atoms, 2 k-points, cell with vacuum): 55 to 70 s each on 16 vCPUs (AMD EPYC).", "Together these used 7.9 vCPU-hours.", "These runs were for 4 cuts of its faces together."]}}